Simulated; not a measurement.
{"formula": "Cu2HgSnSe2S2", "space_group": "Fmm2", "property": "phonon spectrum", "method": {"name": "harmonic phonons by finite displacements in r²SCAN", "program": "The DFT code for the forces and phonopy 4.13 for the dynamical matrices, with our own scripts for the force constants, their interpolation and the sums", "known_error": "In our tests on crystals that r²SCAN makes metals without moments, the entropy at 298 K was typically 2% from the measured one and at worst 13% too low (13 crystals), the highest optical frequency at Γ, without any longitudinal shift, typically 4% and at worst 14% (14), and the zone's boundary wasn't tested. Those tests had phonopy's usual interpolation, and not this one, which hasn't been tested against measurement. It's least sure for the softest sound waves, which it can make too stiff or too soft, and so for the displacements, above all in layers, chains or molecules."}, "notes": ["The force constants are from frozen waves at 5 distinct wavevectors, on a superlattice that is at least 11 Å across.", "The electrons are smeared by 0.15 eV, which weakens any anomaly that comes from the Fermi surface.", "The sums over the modes are given whether or not the crystal survives to each temperature, and leave out anharmonicity, thermal expansion and the electrons' part.", "The k-points can move a metal's low modes far: in our tests a denser mesh raised one by half in one metal, and made a large imaginary one real in another.", "An instability that the Fermi surface causes between the calculated wavevectors could be missed, as could a weak one to a uniform strain.", "The Debye temperature is that of a Debye spectrum with the same mean frequency, and can lie far from the usual one, which rests on the sound waves.", "Wavevectors q are in the reciprocal axes of the conventional cell.", "The values leave out spin–orbit coupling.", "The remaining notes are on the crystal's structure and ground state.", "r²SCAN puts Cu's and Ag's filled d levels too high, so such a compound's gap is typically 0.6 to 1.1 eV too narrow, and can close."], "caution": "Some of these results are doubtful; see the notes after them.", "values": {"has_imaginary_modes": false, "highest_frequency_cm-1": 322, "optical_frequencies_at_gamma_cm-1": [36, 42, 50, 66, 80, 82, 124, 132, 134, 165, 165, 173, 174, 212, 219, 230, 246, 247, 276, 305, 312], "frequencies_at_zone_boundary_cm-1": {"q = (0, 0, 1)": [25, 31, 40, 50, 57, 59, 69, 78, 98, 110, 130, 140, 164, 171, 174, 174, 205, 219, 227, 255, 257, 275, 306, 316], "q = (1, 0, 0)": [30, 33, 37, 44, 55, 55, 64, 74, 113, 118, 125, 137, 157, 168, 174, 175, 213, 222, 225, 250, 253, 280, 300, 322], "q = (0, 1, 0)": [31, 33, 37, 42, 55, 55, 71, 71, 110, 122, 128, 136, 159, 169, 174, 175, 208, 219, 226, 245, 258, 279, 298, 316], "q = (1/2, 1/2, 1/2)": [36, 39, 43, 54, 63, 69, 76, 80, 106, 110, 126, 130, 161, 171, 175, 176, 203, 222, 229, 258, 264, 268, 301, 319]}, "dispersion_cm-1": {"(ζ, 0, 0)": {"ζ = 0": [0, 0, 0, 36, 42, 50, 66, 80, 82, 124, 132, 134, 165, 165, 173, 173, 212, 219, 230, 246, 247, 276, 305, 312], "ζ = 1/4*": [17, 19, 36, 43, 45, 53, 66, 79, 82, 122, 132, 135, 163, 166, 174, 174, 211, 220, 230, 247, 251, 277, 303, 314], "ζ = 1/2*": [28, 34, 39, 45, 59, 63, 73, 76, 81, 118, 131, 136, 160, 169, 173, 176, 211, 222, 228, 250, 255, 279, 300, 317], "ζ = 3/4*": [33, 35, 38, 49, 54, 62, 64, 75, 102, 117, 128, 137, 158, 170, 172, 176, 212, 223, 226, 250, 255, 280, 300, 320], "ζ = 1": [30, 33, 37, 44, 55, 55, 64, 74, 113, 118, 125, 137, 157, 168, 174, 175, 213, 222, 225, 250, 253, 280, 300, 322]}, "(0, ζ, 0)": {"ζ = 0": [0, 0, 0, 36, 42, 50, 66, 80, 82, 124, 132, 134, 165, 165, 173, 173, 212, 219, 230, 246, 247, 276, 305, 312], "ζ = 1/4*": [17, 21, 34, 37, 52, 55, 65, 81, 84, 125, 131, 132, 165, 166, 172, 174, 208, 222, 230, 246, 254, 272, 305, 312], "ζ = 1/2*": [29, 35, 39, 41, 59, 62, 75, 82, 89, 124, 127, 133, 163, 168, 173, 175, 205, 223, 229, 254, 262, 264, 303, 313], "ζ = 3/4*": [33, 37, 38, 42, 58, 66, 67, 75, 105, 122, 127, 135, 160, 169, 174, 175, 206, 220, 227, 251, 258, 274, 300, 315], "ζ = 1": [31, 33, 37, 42, 55, 55, 71, 71, 110, 122, 128, 136, 159, 169, 174, 175, 208, 219, 226, 245, 258, 279, 298, 316]}, "(0, 0, ζ)": {"ζ = 0": [0, 0, 0, 36, 42, 50, 66, 80, 82, 124, 132, 134, 165, 165, 173, 173, 212, 219, 230, 246, 247, 276, 305, 312], "ζ = 1/4*": [13, 15, 27, 38, 43, 50, 65, 79, 82, 125, 131, 135, 165, 166, 173, 174, 210, 219, 230, 247, 250, 276, 305, 312], "ζ = 1/2*": [21, 25, 41, 43, 47, 62, 63, 75, 80, 127, 128, 137, 165, 168, 173, 174, 208, 219, 229, 250, 254, 276, 306, 313], "ζ = 3/4*": [24, 30, 41, 48, 53, 60, 71, 79, 84, 119, 129, 139, 164, 170, 174, 174, 206, 219, 228, 253, 256, 275, 306, 315], "ζ = 1": [25, 31, 40, 50, 57, 59, 69, 78, 98, 110, 130, 140, 164, 171, 174, 174, 205, 219, 227, 255, 257, 275, 306, 316]}}, "density_of_states": {"bin_width_cm-1": 20, "percent_of_modes": [0, 10, 10, 13, 3, 5, 10, 1, 16, 0, 5, 8, 7, 6, 0, 8, 0]}, "mean_frequency_cm-1": 152, "mean_frequency_by_element_cm-1": {"Cu": 111, "Hg": 57, "Sn": 137, "Se": 152, "S": 247}, "debye_temperature_of_the_mean_frequency_K": 291, "widest_gap_cm-1": 25, "branch_groups": [{"branches": 12, "range_cm-1": [0, 140], "kinetic_energy_percent": {"Cu": 40, "Hg": 23, "Sn": 17, "Se": 14}}, {"branches": 4, "range_cm-1": [157, 177], "kinetic_energy_percent": {"Se": 73, "Cu": 21}}, {"branches": 3, "range_cm-1": [202, 230], "kinetic_energy_percent": {"Se": 40, "S": 38, "Sn": 19}}, {"branches": 3, "range_cm-1": [245, 280], "kinetic_energy_percent": {"S": 84}}, {"branches": 2, "range_cm-1": [298, 322], "kinetic_energy_percent": {"S": 82, "Sn": 16}}], "zero_point_energy_meV_per_atom": 28.2, "vibrational_free_energy_meV_per_atom": {"50 K": 27, "100 K": 21, "200 K": -3, "298 K": -39, "600 K": -189, "1000 K": -449}, "vibrational_entropy_J_per_K_mol_atoms": {"50 K": 7.0, "100 K": 16.1, "200 K": 29.7, "298 K": 38.9, "600 K": 55.8, "1000 K": 68.4}, "isochoric_heat_capacity_J_per_K_mol_atoms": {"50 K": 9.6, "100 K": 16.8, "200 K": 22.1, "298 K": 23.5, "600 K": 24.6, "1000 K": 24.8}, "isochoric_specific_heat_at_298_K_J_per_g_K": 0.282, "mean_on_site_force_constant_N_per_m": {"Cu": 57, "Hg": 63, "Sn": 181, "Se": 124, "S": 124}, "rms_displacement_along_one_axis_at_298_K_Å": {"Cu": 0.14, "Hg": 0.153, "Sn": 0.102, "Se": 0.11, "S": 0.109}, "rms_displacement_along_one_axis_at_0_K_Å": {"Cu": 0.055, "Hg": 0.045, "Sn": 0.039, "Se": 0.044, "S": 0.052}, "rms_displacement_by_axis_at_298_K_Å": {"Cu": {"a": 0.143, "b": 0.131, "c": 0.146}, "Hg": {"a": 0.163, "b": 0.148, "c": 0.148}, "Sn": {"a": 0.105, "b": 0.103, "c": 0.098}, "Se": {"a": 0.117, "b": 0.108, "c": 0.106}, "S": {"a": 0.108, "b": 0.108, "c": 0.109}}}, "structure": {"cell": {"a": 8.085, "b": 8.092, "c": 11.226}, "sites": [["Cu", "8b", 0.25, 0.25, 0], ["Hg", "4a", 0, 0, 0.2313], ["Sn", "4a", 0, 0, 0.7334], ["Se", "8c", 0, 0.2435, 0.8793], ["S", "8d", 0.2387, 0, 0.5965]], "relaxed_in": "r²SCAN", "starting_structure": "a calculated one from the Open Quantum Materials Database"}, "ground_state": {"method": "r²SCAN", "program": "dft", "energy_above_hull_meV_per_atom": 25, "magnetic_order": "none"}, "notes_on_the_results": {"notes": ["For the interpolation, each force constant is shared among its pair's periodic images, with weights that fall as the seventh power of their distance, and the shares are then adjusted to meet Born and Huang's conditions of rotational invariance and zero stress. That leaves the modes at the superlattice's own wavevectors as they were calculated.", "The zone's boundary is listed only where a wave doubles the cell. The softest mode there has 67% of its kinetic energy on Hg, 13% on Cu and 11% on Se, and moves the atoms mostly along a. Hg moves furthest.", "It's calculated as a metal, without LO–TO splitting, so if the real crystal has a gap, the top of each band of modes may be too low.", "The dispersion's lines are in the reciprocal axes of the conventional cell, and run from Γ up to the wave that doubles the primitive cell. A point with * is interpolated, which is least sure for the lowest branches, and can make a real mode imaginary, or an imaginary one real."]}, "run_times": {"this_property": ["r²SCAN single point (8 atoms, 576 k-points): 47 s on 4 vCPUs (AMD EPYC).", "r²SCAN single point, 62 runs: from 30 s (8 atoms, 576 k-points) to 1.7 min (16 atoms, 288 k-points) on 16 vCPUs (AMD EPYC), summing to 70 min.", "phonopy, phonon spectrum and thermal properties from given force constants (8 atoms): 2 s on 4 vCPUs (AMD EPYC).", "phonopy, phonon spectrum and thermal properties from given force constants (8 atoms): 1 s on 1 vCPU (Intel Xeon).", "phonopy, phonon density of states from given force constants (8 atoms): 1 s on 1 vCPU (Intel Xeon).", "phonopy, phonon dispersion from given force constants (8 atoms): 1 s on 1 vCPU (Intel Xeon).", "Together these used 19 vCPU-hours."]}}